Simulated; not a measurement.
{"material": "amorphous SiO₂/largely crystalline HfO₂ with an oxide layer of 75% Ga and 25% Sc", "family": "dipole layers between amorphous silica and largely crystalline hafnia", "design": {"dopant": "Sc", "codopant": "Ga", "share": 75}, "added_cations_1e14_per_cm2": {"Ga": 5.44, "Sc": 1.81}, "method": "Learned potentials made this structure. NEP89 quenched the two films, and PET-MAD relaxed them, and then, with every mass set to 25 u, melted the middle of the stack at 5000 K, held it at 3200 K for 4.5 ps, cooled it to 1400 K in 9 ps and then to 100 K, and relaxed it. r²SCAN at 500 eV (PAW, Γ point, dipole correction) then relaxed it for up to 12 steps, towards 0.12 eV/Å. Atoms tagged 0 stayed where the potentials put them, and those tagged 2 moved as one body. The undoped stacks' and crystalline oxides' values were calculated beforehand in the DFT code, with the same PAW files. A threshold shift is the vacuum step of a blank, which is the same stack with a layer of HfO₂, less this stack's.", "check_against_measurements": "This method missed its check: for six elements, differences between mean shifts were 0.32 V off, where 0.25 was allowed and predicting no change gives 0.44. That supports a large change's direction, and not its size. The other quantities are unchecked. No measured shift was compared for Ga. Measured with Sc alone, in other stacks: −0.05 V for a whole film of its oxide, with fixed charge taken out (Adachi et al., ECS Transactions 11(4), 157, 2007).", "limits": "There is no silicon channel, gate metal or fixed charge, and the layer was put at the interface by hand. The potentials have no explicit long-range electrostatics. PET-MAD's energies favour large dipoles more than r²SCAN's do, so it probably exaggerates differences between layers. The slab's free faces can set its gap. The melt's height is fixed by an assumed volume for each oxide, which the added thickness mostly repeats.", "note": "This is one small glass. Its step scatters from glass to glass by 0.6 to 1.2 V, depending on the layer, so only the mean of many is a prediction. A state's shares are as the DFT code divides it among the atoms, and another division would give other shares.", "zero_of_the_shifts": "The blank only adds HfO₂ to HfO₂, which should shift nothing, yet its vacuum step lies 0.26 ± 0.05 V from that of the stack with no layer, for an unknown cause. So the zero of these shifts is unsure by about that much, and those from the blank were mostly more negative than the measured ones.", "threshold_shift_of_all_cells_V": {"mean": 0.043, "standard_error": 0.068, "cells": 127, "mean_from_the_stack_with_no_layer": 0.308}, "r2SCAN": {"vacuum_step_hafnia_less_silica_eV": -2.221, "slab_gap_eV": 3.33, "highest_filled_state_shares": {"O": 0.95, "Si": 0.04, "Hf": 0.0, "Sc": 0.01, "Ga": 0.0}, "lowest_empty_state_shares": {"O": 0.39, "Si": 0.0, "Hf": 0.61, "Sc": 0.0, "Ga": 0.0}, "threshold_shift_V": 0.599, "largest_force_left_eV_per_angstrom": 0.043, "dopants": {"Ga": {"effective_coordination_number": 4.0, "oxygen_bond_angstrom": 1.863, "share_of_its_oxygens_on_Si": 0.43, "share_of_its_oxygens_on_Hf": 0.57}, "Sc": {"effective_coordination_number": 3.79, "oxygen_bond_angstrom": 1.998, "share_of_its_oxygens_on_Si": 0.88, "share_of_its_oxygens_on_Hf": 0.12}}, "Si_O_Si_bridges": 41, "oxygens_on_one_Si": 14, "O_O_bonds": 0}, "structure_from_the_learned_potentials": {"cell_angstrom": [10.5, 10.5, 29.0], "elements": "O Si O Si O O O Si Si Si Si O O O O O O O Si O O O O O O O O Si Si O O O Si Si Si Si O O O O O Si O Si Si O O Si O O O Si Si Si O O Si O O O O O O O O O O Si Si O O Si O O O O Hf O Hf O Hf O O O O O O O Hf O O O O Hf O Hf Hf Hf Hf Hf O O O O O O O O Hf Hf O O O O O O O O Hf Hf O O Hf O Hf O O Hf O Hf O Hf O O Hf O Hf O Hf Hf O Hf O O O O O O O O Sc O Ga O O Ga O Ga Ga Ga O O Ga Sc", "tags": "11100011011101111000110011011101001011001111000111100000000100000100000112211211111112122112122122112222121111211122211212222222211211212212112211111111111111111111", "positions_angstrom": [[8.693, 3.589, 12.166], [3.556, 0.799, 12.178], [7.015, 2.152, 10.416], [8.991, 2.382, 6.584], [5.299, 9.043, 7.483], [9.316, 6.219, 5.498], [6.001, 8.864, 13.334], [10.267, 10.401, 10.589], [4.609, 7.704, 8.066], [1.979, 5.109, 11.567], [5.732, 10.465, 13.771], [2.628, 1.187, 13.441], [9.418, 9.768, 7.845], [1.36, 10.49, 10.292], [6.935, 5.684, 9.959], [3.179, 4.33, 12.301], [4.42, 5.039, 9.713], [3.86, 3.095, 8.371], [1.38, 1.75, 6.943], [6.755, 5.609, 5.49], [0.54, 4.706, 12.115], [4.869, 7.546, 9.724], [10.026, 8.776, 5.497], [5.055, 3.831, 6.232], [5.774, 3.676, 12.605], [9.183, 0.822, 9.807], [8.08, 2.36, 7.938], [5.443, 6.078, 10.314], [9.472, 4.881, 11.708], [9.174, 8.632, 13.455], [10.437, 7.407, 7.696], [9.79, 0.371, 14.841], [5.292, 5.45, 6.164], [2.692, 6.386, 6.515], [2.581, 0.825, 9.634], [8.342, 5.941, 9.124], [5.121, 6.128, 11.965], [9.455, 5.297, 10.09], [0.071, 2.704, 6.856], [8.96, 0.892, 5.879], [1.972, 4.593, 10.01], [10.11, 9.949, 13.58], [2.238, 6.736, 11.9], [9.248, 7.031, 13.818], [9.948, 10.167, 6.347], [8.339, 5.241, 7.683], [8.464, 3.611, 5.665], [7.738, 1.401, 9.237], [9.991, 0.202, 12.149], [8.948, 6.234, 12.448], [5.156, 0.915, 12.542], [4.161, 2.634, 6.849], [5.199, 0.071, 7.998], [8.218, 5.172, 6.064], [0.951, 0.298, 6.345], [2.693, 2.35, 6.177], [10.4, 7.28, 6.065], [2.547, 5.174, 7.608], [3.906, 0.121, 8.976], [10.066, 8.822, 10.168], [8.208, 7.57, 8.964], [5.4, 6.366, 7.531], [3.919, 6.022, 5.481], [6.625, 0.3, 8.706], [1.715, 1.569, 8.506], [3.188, 1.684, 10.868], [4.995, 1.237, 6.872], [9.597, 8.398, 8.695], [3.162, 4.442, 8.936], [3.12, 7.67, 7.409], [1.366, 6.71, 5.663], [4.632, 4.686, 12.918], [5.191, 6.311, 19.57], [1.912, 9.783, 23.515], [1.913, 6.285, 23.519], [7.543, 4.766, 18.006], [4.17, 4.346, 19.332], [1.91, 2.783, 23.515], [6.874, 9.782, 17.96], [0.019, 8.043, 17.766], [4.409, 1.07, 19.414], [2.357, 4.909, 18.846], [3.047, 2.522, 19.162], [8.108, 6.803, 14.909], [8.46, 0.549, 17.519], [4.317, 4.536, 21.506], [0.218, 6.334, 19.784], [9.566, 4.541, 21.504], [3.062, 8.034, 23.091], [3.253, 7.916, 14.141], [0.227, 9.711, 19.82], [9.57, 8.033, 21.506], [7.603, 7.866, 18.067], [3.059, 1.034, 23.088], [6.837, 1.036, 21.702], [1.151, 6.26, 17.913], [0.476, 9.783, 21.986], [5.727, 6.285, 21.99], [4.121, 8.322, 19.417], [9.236, 8.02, 19.432], [9.563, 1.04, 21.503], [1.592, 4.536, 21.701], [9.603, 9.787, 23.454], [9.601, 2.788, 23.455], [5.45, 7.144, 15.671], [9.604, 6.285, 23.461], [1.152, 9.353, 13.721], [2.512, 7.786, 18.383], [1.366, 9.637, 18.047], [9.187, 4.48, 19.39], [6.841, 4.536, 21.7], [2.367, 3.276, 16.414], [0.15, 2.85, 19.85], [8.188, 6.26, 19.933], [4.313, 1.035, 21.505], [7.164, 6.285, 23.518], [4.354, 9.786, 23.463], [5.695, 1.068, 17.891], [6.744, 2.905, 17.647], [8.308, 1.036, 23.087], [5.521, 9.794, 19.894], [4.354, 6.283, 23.459], [8.313, 8.034, 23.09], [1.596, 8.034, 21.699], [3.059, 4.533, 23.089], [7.16, 2.787, 23.517], [6.844, 8.034, 21.701], [5.723, 2.786, 21.989], [7.162, 9.784, 23.516], [9.432, 0.984, 19.268], [0.628, 1.068, 17.945], [5.724, 9.784, 21.99], [8.209, 2.652, 19.157], [8.201, 9.813, 19.621], [0.474, 2.786, 21.986], [7.146, 9.608, 15.929], [8.311, 4.536, 23.089], [1.588, 1.034, 21.699], [1.4, 2.994, 18.067], [0.476, 6.286, 21.99], [5.504, 2.848, 19.865], [3.774, 7.875, 16.148], [4.319, 8.041, 21.508], [4.35, 2.785, 23.458], [0.248, 6.693, 14.364], [2.991, 10.1, 19.233], [4.565, 10.267, 14.906], [2.732, 6.15, 16.454], [2.356, 9.588, 16.275], [7.508, 2.462, 15.993], [7.154, 2.393, 12.321], [3.472, 9.686, 11.88], [2.667, 10.295, 14.589], [10.472, 4.552, 17.775], [4.982, 8.66, 17.697], [6.827, 8.052, 14.96], [4.923, 4.116, 17.455], [6.841, 6.316, 18.606], [8.146, 0.767, 15.538], [3.632, 4.505, 16.013], [7.13, 0.791, 13.897], [4.421, 4.942, 14.476], [1.566, 7.512, 13.473], [4.273, 8.043, 12.394]]}, "structure_after_r2SCAN": {"cell_angstrom": [10.5, 10.5, 29.0], "elements": "O Si O Si O O O Si Si Si Si O O O O O O O Si O O O O O O O O Si Si O O O Si Si Si Si O O O O O Si O Si Si O O Si O O O Si Si Si O O Si O O O O O O O O O O Si Si O O Si O O O O Hf O Hf O Hf O O O O O O O Hf O O O O Hf O Hf Hf Hf Hf Hf O O O O O O O O Hf Hf O O O O O O O O Hf Hf O O Hf O Hf O O Hf O Hf O Hf O O Hf O Hf O Hf Hf O Hf O O O O O O O O Sc O Ga O O Ga O Ga Ga Ga O O Ga Sc", "tags": "11100011011101111000110011011101001011001111000111100000000100000100000112211211111112122112122122112222121111211122211212222222211211212212112211111111111111111111", "positions_angstrom": [[8.737, 3.713, 12.168], [3.67, 0.902, 12.116], [7.036, 2.194, 10.4], [8.991, 2.382, 6.584], [5.299, 9.043, 7.483], [9.316, 6.219, 5.498], [6.133, 9.002, 13.359], [10.279, 10.43, 10.562], [4.609, 7.704, 8.066], [2.033, 5.201, 11.586], [5.844, 10.606, 13.761], [2.743, 1.331, 13.364], [9.418, 9.768, 7.845], [1.382, 10.527, 10.321], [6.941, 5.664, 9.945], [3.226, 4.424, 12.34], [4.428, 5.051, 9.704], [3.86, 3.095, 8.371], [1.38, 1.75, 6.943], [6.755, 5.609, 5.49], [0.59, 4.84, 12.153], [4.889, 7.567, 9.709], [10.026, 8.776, 5.497], [5.055, 3.831, 6.232], [5.788, 3.758, 12.627], [9.183, 0.83, 9.782], [8.08, 2.36, 7.938], [5.457, 6.096, 10.271], [9.525, 5.01, 11.739], [9.239, 8.765, 13.52], [10.437, 7.407, 7.696], [9.915, 0.578, 14.777], [5.292, 5.45, 6.164], [2.692, 6.386, 6.515], [2.597, 0.844, 9.627], [8.342, 5.941, 9.124], [5.175, 6.213, 11.918], [9.482, 5.394, 10.12], [0.071, 2.704, 6.856], [8.96, 0.892, 5.879], [2.004, 4.639, 10.044], [10.181, 10.084, 13.557], [2.328, 6.827, 11.913], [9.356, 7.161, 13.877], [9.948, 10.167, 6.347], [8.339, 5.241, 7.683], [8.464, 3.611, 5.665], [7.734, 1.408, 9.227], [9.992, 0.276, 12.111], [9.022, 6.354, 12.52], [5.259, 1.012, 12.506], [4.161, 2.634, 6.849], [5.199, 0.071, 7.998], [8.218, 5.172, 6.064], [0.951, 0.298, 6.345], [2.693, 2.35, 6.177], [10.4, 7.28, 6.065], [2.547, 5.174, 7.608], [3.906, 0.121, 8.976], [10.09, 8.845, 10.158], [8.208, 7.57, 8.964], [5.4, 6.366, 7.531], [3.919, 6.022, 5.481], [6.625, 0.3, 8.706], [1.715, 1.569, 8.506], [3.246, 1.75, 10.808], [4.995, 1.237, 6.872], [9.597, 8.398, 8.695], [3.162, 4.442, 8.936], [3.12, 7.67, 7.409], [1.366, 6.71, 5.663], [4.694, 4.83, 12.888], [5.382, 6.702, 19.484], [2.1, 10.184, 23.446], [2.101, 6.687, 23.45], [7.737, 5.133, 17.928], [4.356, 4.732, 19.26], [2.099, 3.184, 23.446], [7.046, 10.165, 17.921], [0.202, 8.42, 17.723], [4.591, 1.47, 19.348], [2.541, 5.29, 18.78], [3.232, 2.911, 19.091], [8.241, 6.962, 15.005], [8.634, 0.921, 17.444], [4.506, 4.937, 21.436], [0.412, 6.724, 19.723], [9.755, 4.942, 21.435], [3.251, 8.435, 23.021], [3.353, 8.145, 14.12], [0.41, 10.096, 19.764], [9.759, 8.434, 21.437], [7.773, 8.256, 18.039], [3.248, 1.435, 23.018], [7.026, 1.437, 21.633], [1.335, 6.635, 17.832], [0.665, 10.185, 21.916], [5.916, 6.686, 21.92], [4.309, 8.722, 19.347], [9.418, 8.401, 19.372], [9.752, 1.441, 21.434], [1.78, 4.937, 21.632], [9.792, 10.189, 23.384], [9.79, 3.189, 23.386], [5.62, 7.396, 15.8], [9.793, 6.686, 23.392], [1.224, 9.491, 13.659], [2.724, 8.155, 18.296], [1.552, 10.013, 18.004], [9.376, 4.864, 19.315], [7.03, 4.938, 21.63], [2.558, 3.641, 16.356], [0.328, 3.244, 19.785], [8.371, 6.633, 19.857], [4.502, 1.436, 21.436], [7.352, 6.686, 23.449], [4.542, 10.187, 23.394], [5.877, 1.462, 17.827], [6.944, 3.268, 17.54], [8.497, 1.437, 23.018], [5.713, 10.195, 19.832], [4.542, 6.684, 23.389], [8.502, 8.436, 23.02], [1.785, 8.436, 21.63], [3.248, 4.934, 23.02], [7.349, 3.188, 23.447], [7.032, 8.435, 21.632], [5.912, 3.188, 21.92], [7.351, 10.185, 23.447], [9.621, 1.367, 19.189], [0.821, 1.443, 17.895], [5.913, 10.185, 21.921], [8.397, 3.03, 19.066], [8.39, 10.208, 19.569], [0.663, 3.187, 21.917], [7.304, 9.884, 15.902], [8.5, 4.937, 23.02], [1.777, 1.436, 21.629], [1.586, 3.376, 17.992], [0.665, 6.687, 21.92], [5.69, 3.237, 19.803], [3.955, 8.245, 16.117], [4.507, 8.442, 21.439], [4.539, 3.186, 23.388], [0.372, 6.857, 14.402], [3.178, 10.491, 19.169], [4.656, 10.388, 14.881], [2.878, 6.507, 16.383], [2.446, 9.892, 16.212], [7.677, 2.781, 15.882], [7.203, 2.517, 12.287], [3.59, 9.784, 11.844], [2.741, 10.438, 14.483], [10.657, 4.937, 17.704], [5.149, 9.106, 17.641], [7.004, 8.264, 15.018], [5.108, 4.491, 17.39], [7.022, 6.682, 18.508], [8.294, 1.056, 15.472], [3.811, 4.885, 15.969], [7.214, 0.985, 13.878], [4.553, 5.294, 14.404], [1.675, 7.649, 13.458], [4.418, 8.161, 12.389]]}, "run_times": ["melt and quench of 2 cells with the learned potential PET-MAD, 64 runs (164 atoms): 2,055 to 5,384 s each on 4 vCPUs (AMD EPYC, Intel Xeon).", "r²SCAN relaxation, 128 runs (164 atoms): 103 to 858 s each on 16 vCPUs (AMD EPYC, Intel Xeon).", "HSE06 single point, 4 runs (164 atoms): 388 to 704 s each on 16 vCPUs (AMD EPYC, Intel Xeon)."]}